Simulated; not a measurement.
{"formula": "SmB2C2", "space_group": "P4/mbm", "property": "Bader charges", "method": {"name": "r²SCAN, with Bader's analysis of the density", "program": "our DFT code", "known_error": "In our tests on ten compounds of lanthanides with 4f in the core, our DFT code's charge on the lanthanide was 0.03 to 0.08 e higher than VASP's, and no other element's differed by more."}, "notes": ["A Bader charge is not an oxidation state: in a salt it's usually smaller, and in an alloy it also counts how the atoms share the space.", "Our own script averages the atoms' charges, and gives any maximum of the density on a bond between two like atoms of a non-metal or metalloid to those atoms.", "Electrons between the atoms, as in an electride, count as an atom's unless the density has a maximum there.", "The remaining notes are on the crystal's structure and ground state.", "Sm is calculated as trivalent, with its 4f electrons held in the core, so their moment and levels are left out. Its PAW file is pslibrary's, regenerated with an added f projector that was set by agreement with VASP."], "values": {"mean_charges_e": {"Sm": 1.74, "B": 1.72, "C": -2.59}, "mean_basin_volumes_Å3": {"Sm": 16.5, "B": 3.7, "C": 14.9}}, "structure": {"cell": {"a": 5.364, "c": 3.72}, "sites": [["Sm", "2a", 0, 0, 0], ["B", "4h", 0.1373, 0.6373, 0.5], ["C", "4h", 0.3387, 0.8387, 0.5]], "relaxed_in": "r²SCAN", "starting_structure": "a calculated one from the Materials Project"}, "ground_state": {"method": "r²SCAN", "program": "our DFT code", "energy_above_hull_meV_per_atom": 0, "magnetic_order_without_4f_moments": "none"}, "run_times": {"this_property": ["Our DFT code, r²SCAN single point with Bader charges (10 atoms, 800 k-points): 21 s on 4 vCPUs (AMD EPYC)."]}}